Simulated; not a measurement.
{"material": "amorphous Mg₀.₉Lu₀.₁O₁.₀₅ on GaN", "family": "amorphous insulators on GaN and silicon carbide", "design": {"channel": "GaN", "host": "Mg", "guest": "Lu", "share": 0.1, "nitrogen": 0}, "what": "one cell of amorphous Mg₀.₉Lu₀.₁O₁.₀₅", "formula": "Lu6Mg56O65", "method": "Quenched from the melt with the learned potential PET-MAD, which also gave the vibrations, and relaxed with its cell in r²SCAN (our DFT code). The gap with vibrations is from one snapshot, so its difference from the gap at rest is noisy. A gap is at Γ. It passes over one filled level for every 20 anions, and up to as many empty ones that are spread over fewer than ten atoms. The optical permittivity is from r²SCAN in VASP.", "check_against_measurements": {"summary": "Barriers for holes were compared with 18 photoemission values from three groups, mostly of simple oxides on GaN. A change of insulator within one group's values was 0.63 eV off, against 1.03 eV for predicting no change, but among the metal oxides alone it was hardly better than predicting no change. Barriers for electrons failed the same check (1.6 eV off, no better than no change), and oxynitrides, the interface's own dipole and the other properties are unchecked.", "properties": {"barrier for holes": {"bar": "missed, with an error in a change of 0.63 eV, where 0.5 was allowed and predicting no change gives 1.03", "least_change_taken_as_resolved": "0.65 eV"}}, "failed": {"barrier for electrons": "an error in a change of 1.63 eV, against a bar of 0.50 and 1.60 for predicting no change"}}, "known_limit": "Against 12 measured cases on GaN and SiC, ten of this method's conduction edges were within about 0.8 eV, as often high as low. MgO's was about 3 eV too low, and that of an oxide of Al and Ti 1.5 eV too high. So a change in the barrier for electrons between insulators was no better than predicting none.", "caveats": ["By our own rule, a cell is partly crystallised if its cations' strongest Bragg peak is over half a perfect crystal's. Glassy ones have 0.15 to 0.4 of it, and some lie between.", "The hybrid's gaps of these glasses can miss those of real films by about 2 eV either way. Silica's is 9.9 eV against a measured 8.9 (Afanas'ev and Stesmans, 2000), and MgO's barriers on GaN are 2.3 eV for holes and 0.1 for electrons, against a measured 1.2 and 2.8 (Supardan and colleagues, 2019)."], "quench_ps": 14.7, "partly_crystallised": false, "density_g_cm3": 3.797, "optical_permittivity_zz": 2.989, "gap_ev": {"r2scan": 3.512, "hse06": 4.484, "dielectric_dependent_pbe0": 6.012, "dielectric_dependent_pbe0_with_vibrations": 5.74}, "cations": {"Lu": {"anions_around": 6.0, "median_bond_angstrom": 2.226}, "Mg": {"anions_around": 4.554, "median_bond_angstrom": 2.019}}, "largest_force_left_ev_angstrom": 0.054, "structure_from_learned_potential": {"lattice_angstrom": [[11.457, 0.0, 0.0], [0.0, 11.457, 0.0], [0.0, 0.0, 11.457]], "sites_fractional": [["Lu", 0.9328, 0.1298, 0.3222], ["O", 0.4123, 0.4098, 0.3826], ["O", 0.6574, 0.7278, 0.4302], ["Mg", 0.0902, 0.9274, 0.4639], ["Mg", 0.3386, 0.5824, 0.6269], ["Mg", 0.1148, 0.6348, 0.0829], ["O", 0.9181, 0.9091, 0.0747], ["Mg", 0.2149, 0.9027, 0.9867], ["Mg", 0.7901, 0.4056, 0.7437], ["O", 0.085, 0.0678, 0.2191], ["O", 0.9724, 0.1536, 0.9508], ["O", 0.3774, 0.8717, 0.0273], ["Mg", 0.9859, 0.3291, 0.9607], ["O", 0.6951, 0.5275, 0.1111], ["Lu", 0.7111, 0.6079, 0.2809], ["O", 0.7803, 0.9471, 0.3181], ["Lu", 0.6093, 0.2164, 0.8625], ["O", 0.7842, 0.5729, 0.673], ["O", 0.1165, 0.5475, 0.4614], ["Mg", 0.0442, 0.4142, 0.7228], ["O", 0.735, 0.6239, 0.8997], ["Mg", 0.0502, 0.8962, 0.195], ["Mg", 0.4915, 0.2431, 0.3669], ["O", 0.3591, 0.1724, 0.4875], ["O", 0.1401, 0.2821, 0.5869], ["O", 0.2257, 0.5603, 0.9715], ["O", 0.5756, 0.0623, 0.3896], ["Mg", 0.0607, 0.3773, 0.4587], ["Mg", 0.6014, 0.9867, 0.9933], ["Mg", 0.7224, 0.0097, 0.4896], ["O", 0.1041, 0.8392, 0.6067], ["O", 0.7626, 0.2389, 0.7467], ["Mg", 0.8553, 0.1221, 0.8195], ["Mg", 0.867, 0.8138, 0.4012], ["Mg", 0.2745, 0.3101, 0.1965], ["O", 0.9808, 0.6486, 0.9746], ["Mg", 0.7676, 0.3155, 0.382], ["Mg", 0.2244, 0.3884, 0.9707], ["Mg", 0.2081, 0.1244, 0.3315], ["O", 0.9753, 0.076, 0.7125], ["Mg", 0.2593, 0.2799, 0.7241], ["Mg", 0.8472, 0.5133, 0.5289], ["O", 0.6174, 0.4189, 0.799], ["Mg", 0.6131, 0.4732, 0.9628], ["Mg", 0.8549, 0.0671, 0.0444], ["Mg", 0.3582, 0.0808, 0.8548], ["O", 0.4385, 0.2319, 0.7662], ["O", 0.5176, 0.5533, 0.6112], ["Mg", 0.6746, 0.1037, 0.2533], ["O", 0.6241, 0.3105, 0.0159], ["Mg", 0.3751, 0.5461, 0.0576], ["O", 0.9241, 0.3734, 0.5928], ["Mg", 0.0254, 0.3926, 0.2058], ["O", 0.648, 0.7586, 0.1828], ["O", 0.479, 0.1119, 0.9809], ["O", 0.8058, 0.1664, 0.4743], ["O", 0.6171, 0.7638, 0.6928], ["Mg", 0.2936, 0.3335, 0.4918], ["O", 0.4694, 0.8752, 0.5066], ["Mg", 0.7254, 0.7877, 0.83], ["O", 0.0643, 0.5855, 0.7232], ["Lu", 0.4383, 0.775, 0.8785], ["O", 0.1614, 0.802, 0.1151], ["O", 0.8657, 0.697, 0.255], ["O", 0.3522, 0.6273, 0.2022], ["Mg", 0.9088, 0.6158, 0.8053], ["Lu", 0.582, 0.8733, 0.3126], ["O", 0.1302, 0.3085, 0.0932], ["Mg", 0.5201, 0.7103, 0.5348], ["Mg", 0.1067, 0.1425, 0.0674], ["O", 0.1008, 0.5472, 0.2276], ["O", 0.612, 0.0624, 0.6331], ["Mg", 0.485, 0.2503, 0.0944], ["O", 0.4026, 0.9295, 0.7728], ["O", 0.2124, 0.0688, 0.9611], ["O", 0.0336, 0.826, 0.3477], ["O", 0.3466, 0.6629, 0.4714], ["O", 0.1362, 0.8296, 0.8603], ["O", 0.7201, 0.4733, 0.4178], ["O", 0.6344, 0.2756, 0.2699], ["O", 0.3687, 0.3749, 0.0697], ["O", 0.915, 0.4383, 0.8501], ["O", 0.5651, 0.3001, 0.5498], ["Mg", 0.9799, 0.8139, 0.9381], ["Mg", 0.746, 0.3248, 0.134], ["O", 0.5895, 0.9943, 0.1594], ["Mg", 0.9632, 0.1949, 0.5831], ["Mg", 0.3259, 0.7853, 0.1652], ["Mg", 0.7659, 0.7317, 0.5869], ["Mg", 0.0122, 0.6458, 0.3388], ["O", 0.9094, 0.6666, 0.4905], ["O", 0.8982, 0.3954, 0.0927], ["Mg", 0.4181, 0.0149, 0.1362], ["Mg", 0.0635, 0.6682, 0.5768], ["Mg", 0.2004, 0.1125, 0.5626], ["O", 0.7313, 0.0712, 0.9234], ["O", 0.3938, 0.8934, 0.2792], ["O", 0.9402, 0.3185, 0.3403], ["O", 0.3701, 0.1653, 0.2273], ["Mg", 0.5556, 0.4546, 0.4729], ["O", 0.4972, 0.6064, 0.957], ["Mg", 0.8516, 0.5408, 0.0165], ["Mg", 0.1692, 0.6536, 0.8382], ["Mg", 0.4134, 0.0198, 0.4195], ["Mg", 0.6316, 0.6853, 0.0326], ["O", 0.2475, 0.9798, 0.441], ["O", 0.8861, 0.8018, 0.7926], ["Mg", 0.8016, 0.837, 0.1749], ["O", 0.1378, 0.3146, 0.8411], ["Mg", 0.4887, 0.3909, 0.6905], ["O", 0.0543, 0.097, 0.4639], ["Mg", 0.6979, 0.207, 0.5992], ["Mg", 0.5331, 0.9161, 0.6624], ["Mg", 0.4731, 0.1627, 0.6141], ["Lu", 0.273, 0.542, 0.3427], ["O", 0.239, 0.1003, 0.7237], ["O", 0.1906, 0.3199, 0.3449], ["O", 0.6088, 0.8313, 0.9372], ["O", 0.8181, 0.1606, 0.178], ["O", 0.8307, 0.8913, 0.5539], ["Mg", 0.1037, 0.1232, 0.8278], ["O", 0.3124, 0.7012, 0.7469], ["Mg", 0.9542, 0.9057, 0.676], ["O", 0.3261, 0.4148, 0.6441], ["Mg", 0.6295, 0.5872, 0.744], ["Mg", 0.2365, 0.8647, 0.7211], ["Mg", 0.3234, 0.8233, 0.4287]]}, "structure_after_r2scan": {"lattice_angstrom": [[11.424, 0.088, -0.145], [0.088, 11.361, 0.061], [-0.145, 0.061, 11.629]], "sites_fractional": [["Lu", 0.9276, 0.1259, 0.3233], ["O", 0.4082, 0.4075, 0.3826], ["O", 0.6566, 0.7282, 0.4271], ["Mg", 0.0914, 0.9254, 0.4662], ["Mg", 0.3385, 0.5852, 0.6244], ["Mg", 0.1165, 0.6329, 0.0831], ["O", 0.9158, 0.9093, 0.0757], ["Mg", 0.2126, 0.9031, 0.9877], ["Mg", 0.7893, 0.4055, 0.7466], ["O", 0.0792, 0.0684, 0.219], ["O", 0.9723, 0.1527, 0.9511], ["O", 0.3761, 0.8707, 0.0276], ["Mg", 0.9865, 0.3291, 0.9638], ["O", 0.6999, 0.529, 0.113], ["Lu", 0.7151, 0.6097, 0.2809], ["O", 0.7861, 0.9521, 0.3173], ["Lu", 0.6079, 0.2202, 0.8652], ["O", 0.785, 0.5722, 0.6728], ["O", 0.1189, 0.5446, 0.4619], ["Mg", 0.0411, 0.4154, 0.7266], ["O", 0.7325, 0.6223, 0.8992], ["Mg", 0.05, 0.8941, 0.1972], ["Mg", 0.4906, 0.2411, 0.3672], ["O", 0.3616, 0.1719, 0.4898], ["O", 0.1433, 0.2776, 0.5817], ["O", 0.2256, 0.5588, 0.9719], ["O", 0.5758, 0.0621, 0.3858], ["Mg", 0.0582, 0.3758, 0.4585], ["Mg", 0.6013, 0.9877, 0.9945], ["Mg", 0.721, 0.0095, 0.4896], ["O", 0.104, 0.8379, 0.6084], ["O", 0.7593, 0.2392, 0.7512], ["Mg", 0.8538, 0.1183, 0.8213], ["Mg", 0.8711, 0.8144, 0.4014], ["Mg", 0.2762, 0.3078, 0.1978], ["O", 0.9796, 0.6494, 0.9764], ["Mg", 0.7627, 0.3144, 0.3811], ["Mg", 0.2266, 0.3849, 0.9706], ["Mg", 0.2003, 0.1265, 0.332], ["O", 0.9731, 0.0761, 0.715], ["Mg", 0.259, 0.2791, 0.7198], ["Mg", 0.8439, 0.5109, 0.5308], ["O", 0.615, 0.4221, 0.7989], ["Mg", 0.6168, 0.4788, 0.9597], ["Mg", 0.8546, 0.0715, 0.0461], ["Mg", 0.3593, 0.0807, 0.8542], ["O", 0.4395, 0.2295, 0.7621], ["O", 0.5177, 0.5542, 0.6077], ["Mg", 0.6734, 0.1034, 0.2519], ["O", 0.6275, 0.3154, 0.0152], ["Mg", 0.3763, 0.544, 0.0608], ["O", 0.9241, 0.3701, 0.5956], ["Mg", 0.0293, 0.3879, 0.2087], ["O", 0.6469, 0.7605, 0.1829], ["O", 0.4785, 0.1164, 0.9825], ["O", 0.8041, 0.1665, 0.4749], ["O", 0.6207, 0.7637, 0.6883], ["Mg", 0.2909, 0.3328, 0.4905], ["O", 0.4693, 0.8775, 0.5047], ["Mg", 0.7237, 0.7887, 0.8294], ["O", 0.0625, 0.5868, 0.7243], ["Lu", 0.4355, 0.7757, 0.8821], ["O", 0.1603, 0.8031, 0.1141], ["O", 0.8672, 0.7001, 0.2564], ["O", 0.3497, 0.6243, 0.2024], ["Mg", 0.9093, 0.616, 0.8079], ["Lu", 0.5807, 0.8737, 0.3115], ["O", 0.1319, 0.3077, 0.0907], ["Mg", 0.5217, 0.7118, 0.5316], ["Mg", 0.1078, 0.1406, 0.0683], ["O", 0.1019, 0.5463, 0.2279], ["O", 0.6172, 0.0591, 0.6302], ["Mg", 0.4955, 0.2544, 0.1001], ["O", 0.4063, 0.9299, 0.7728], ["O", 0.2147, 0.0701, 0.9632], ["O", 0.0395, 0.8231, 0.3497], ["O", 0.3452, 0.6641, 0.4686], ["O", 0.1364, 0.8312, 0.8607], ["O", 0.7162, 0.4728, 0.4182], ["O", 0.627, 0.2765, 0.2646], ["O", 0.3701, 0.3721, 0.0747], ["O", 0.9166, 0.4378, 0.8507], ["O", 0.5676, 0.3007, 0.5508], ["Mg", 0.9793, 0.8154, 0.9398], ["Mg", 0.7487, 0.3306, 0.135], ["O", 0.5887, 0.9948, 0.1584], ["Mg", 0.9664, 0.1921, 0.5828], ["Mg", 0.3266, 0.7846, 0.1647], ["Mg", 0.7675, 0.7325, 0.5851], ["Mg", 0.0142, 0.643, 0.3393], ["O", 0.9084, 0.6627, 0.4891], ["O", 0.9014, 0.3946, 0.0927], ["Mg", 0.4159, 0.0177, 0.1325], ["Mg", 0.0632, 0.6655, 0.5765], ["Mg", 0.2051, 0.1096, 0.5616], ["O", 0.7299, 0.0718, 0.9253], ["O", 0.3932, 0.8923, 0.277], ["O", 0.9351, 0.3188, 0.3401], ["O", 0.3676, 0.1595, 0.2347], ["Mg", 0.5527, 0.4556, 0.4718], ["O", 0.4956, 0.6081, 0.9642], ["Mg", 0.8536, 0.5427, 0.0189], ["Mg", 0.1713, 0.6539, 0.8364], ["Mg", 0.4116, 0.0235, 0.4115], ["Mg", 0.6329, 0.6877, 0.0341], ["O", 0.2468, 0.9814, 0.4384], ["O", 0.8844, 0.8044, 0.7943], ["Mg", 0.7996, 0.8424, 0.1766], ["O", 0.1414, 0.3126, 0.8386], ["Mg", 0.4893, 0.3911, 0.6866], ["O", 0.0515, 0.0946, 0.4648], ["Mg", 0.7026, 0.2059, 0.6021], ["Mg", 0.5322, 0.9155, 0.661], ["Mg", 0.4783, 0.1619, 0.613], ["Lu", 0.2722, 0.5428, 0.3424], ["O", 0.2352, 0.0943, 0.7243], ["O", 0.1858, 0.3162, 0.3405], ["O", 0.6079, 0.8323, 0.935], ["O", 0.814, 0.1629, 0.1773], ["O", 0.8339, 0.8899, 0.5513], ["Mg", 0.1042, 0.124, 0.8286], ["O", 0.3131, 0.7009, 0.7472], ["Mg", 0.955, 0.905, 0.6769], ["O", 0.3257, 0.4156, 0.6403], ["Mg", 0.6306, 0.5888, 0.7388], ["Mg", 0.2354, 0.8695, 0.7229], ["Mg", 0.3237, 0.8258, 0.4257]]}, "run_times": ["r²SCAN and HSE06 on the channel's crystal in our DFT code (4 atoms): 11 s on 16 vCPUs (Intel Xeon).", "melt, quench and vibrations of the glass with PET-MAD, 6 runs (127 atoms): 2,328 to 3,418 s each on 4 vCPUs (AMD EPYC).", "r²SCAN relaxation of the glass in our DFT code, 6 runs (127 atoms): 102 to 256 s each on 16 vCPUs (AMD EPYC, Intel Xeon).", "levels of the glass in our DFT code, once with HSE06 and twice with dielectric-dependent PBE0, 6 runs (127 atoms): 384 to 1,057 s each on 16 vCPUs (AMD EPYC, Intel Xeon).", "melt and quench of the insulator on the channel with PET-MAD, 10 runs (308 atoms): 1,172 to 2,961 s each on 16 vCPUs (AMD EPYC).", "r²SCAN relaxation of the stack in our DFT code, 10 runs (398 atoms): 332 to 624 s each on 16 vCPUs (AMD EPYC, Intel Xeon)."]}